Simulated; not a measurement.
{"formula": "Pd14SnTe", "space_group": "P4/mmm", "property": "electric field gradients and quadrupole couplings", "method": {"name": "r²SCAN", "program": "our DFT code", "known_error": "In our tests on 74 crystals, 83 quadrupole couplings of various elements lay typically 10% from the measured ones, and within 25% four times in five, though small ones can be far off."}, "notes": ["The gradients are for atoms at rest. Vzz is the tensor's principal value of largest size. A coupling is the size of eQVzz/h, for the isotope's tabulated quadrupole moment Q (Stone, IAEA, INDC(NDS)-0833, 2021). A site's number counts its element's sites in the structure's order.", "Spin–orbit coupling is left out, which can move the gradients at and beside Sn and Te. In our tests it moved some heavy elements' by next to nothing, and Bi's in Bi₂Se₃ by over half."], "caution": "Some of these results are doubtful; see the notes after them.", "values": {"sites": {"Pd1": {"Vzz_1e21_V_per_m2": -2.55, "asymmetry": 0.0, "Vzz_axis": "along c", "isotope": "105Pd", "quadrupole_coupling_size_MHz": 40.7, "highest_NQR_line_MHz": 12.2}, "Pd2": {"Vzz_1e21_V_per_m2": -1.41, "asymmetry": 0.0, "Vzz_axis": "along c", "isotope": "105Pd", "quadrupole_coupling_size_MHz": 22.5, "highest_NQR_line_MHz": 6.74}, "Pd3": {"Vzz_1e21_V_per_m2": -6.19, "asymmetry": 0.48, "Vzz_axis": "along c", "isotope": "105Pd", "quadrupole_coupling_size_MHz": 98.8, "highest_NQR_line_MHz": 28.5}, "Pd4": {"Vzz_1e21_V_per_m2": 1.13, "asymmetry": 0.41, "Vzz_axis": "along c", "isotope": "105Pd", "quadrupole_coupling_size_MHz": 18.0, "highest_NQR_line_MHz": 5.23}, "Pd5": {"Vzz_1e21_V_per_m2": -4.58, "asymmetry": 0.77, "Vzz_axis": "at right angles to c", "isotope": "105Pd", "quadrupole_coupling_size_MHz": 73.1, "highest_NQR_line_MHz": 20.1}, "Sn": {"Vzz_1e21_V_per_m2": -3.57, "asymmetry": 0.0}, "Te": {"Vzz_1e21_V_per_m2": -4.77, "asymmetry": 0.0}}}, "structure": {"cell": {"a": 5.739, "c": 7.569}, "sites": [["Pd", "1a", 0, 0, 0], ["Pd", "1c", 0.5, 0.5, 0], ["Pd", "2e", 0, 0.5, 0.5], ["Pd", "2f", 0, 0.5, 0], ["Pd", "8r", 0.2495, 0.2495, 0.2489], ["Sn", "1b", 0, 0, 0.5], ["Te", "1d", 0.5, 0.5, 0.5]], "relaxed_in": "r²SCAN", "starting_structure": "a calculated one from the Alexandria database"}, "ground_state": {"method": "r²SCAN", "program": "our DFT code", "energy_above_hull_meV_per_atom": 30, "magnetic_order": "none"}, "notes_on_the_results": {"notes": ["At Pd1, a coarser mesh of k-points changes the gradient by 11%.", "At Pd2, a coarser mesh of k-points changes the gradient by 24%.", "At Pd4, a coarser mesh of k-points changes the gradient by 10%.", "By Löwdin's projections, Pd1's d orbitals hold 9.33 electrons, and dxy + dx²−y² − (dxz + dyz)/2 − dz² is −0.06, with z along the axis of Vzz; Pd3's d orbitals hold 9.39 electrons, and dxy + dx²−y² − (dxz + dyz)/2 − dz² is −0.04, with z along the axis of Vzz; Pd5's d orbitals hold 9.36 electrons, and dxy + dx²−y² − (dxz + dyz)/2 − dz² is −0.05, with z along the axis of Vzz. These counts move charge from anions to cations, so they compare only between sites with like neighbours, and to about 0.03 electron. A positive imbalance makes Vzz more positive, but uneven p orbitals, which aren't counted, often outweigh it.", "The gradient at Pd1, Pd2, Pd3, Pd4 and Pd5 is what is left of large parts that cancel. In our repeats of gradients over 0.3 × 10²¹ V/m² that passed our other checks, our DFT code's and VASP's sizes differed by over a quarter at 3 of 36 sites of Pd and 12 of 55 of Pt.", "At Sn and Te, a coarser mesh of k-points may change the gradient by up to a quarter, or by 0.04 × 10²¹ V/m² where it is small."]}, "run_times": {"this_property": ["Our DFT code, r²SCAN single point with electric field gradients (16 atoms, 768 k-points): 30 s on 16 vCPUs (Intel Xeon).", "Our DFT code, r²SCAN single point with electric field gradients (16 atoms, 360 k-points): 68 s on 4 vCPUs (Intel Xeon).", "Our DFT code, r²SCAN single point (16 atoms, 864 k-points): 48 s on 16 vCPUs (Intel Xeon).", "Together these used 25 vCPU-minutes."]}}